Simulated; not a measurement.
{"formula": "BaPbF6", "space_group": "R-3", "property": "point defect", "of": {"defect": "S on F's site"}, "method": {"name": "r²SCAN supercell at one k-point, searched from several starting structures in PBEsol, relaxed in VASP, given its energies by single points in our DFT code, corrected for its size, and set against HSE06's band edges", "program": "VASP 6.6.1 for the supercells' structures, with our DFT code for their energies, our DFT code for the band edges and the permittivity, and pydefect 0.10.1 for the correction", "known_error": "Twenty-four acceptors' levels were 0.26 eV from measured ones on average, and mostly too deep; formation energies were 0.5 eV off for Schottky and Frenkel pairs, nearly all in halides, and a like calculation of neutral oxygen vacancies was 0.8 eV off. All those tests but the oxygen vacancies' had VASP's energies for the supercells, and not our DFT code's. The cells weren't relaxed again in our DFT code, which would usually change the energies only slightly. A capture's relaxation and emission peak are more sensitive to that."}, "notes": ["Charges from +3 to −1 were calculated, in a supercell of 64 atoms whose images lie 10.0 Å apart. There, at one mean-value k-point, away from Γ, VASP relaxed 15 defect structures with PBEsol, and then, with r²SCAN, the best at each charge that the defect held. A relaxation stops, often at its first step in the second functional, once it is predicted to gain under 4 meV more in the first or 8 meV in the second, and that gain is counted. One that runs out of steps may have up to 50 meV left. The size correction (after Kumagai and Oba) uses a static permittivity of 9.2 to 9.9 by axis.", "The remaining notes are on the crystal's structure and ground state.", "The gap of a halide in r²SCAN is typically 25 to 35% too narrow, by our tests."], "caution": "Some of these results are doubtful; see the notes after them.", "values": {"host_band_gap_eV": 5.36, "stable_charges": [3, 2, 1, 0, -1], "further_charges_may_be_stable": true, "transition_levels": [{"charges": "+3/+2", "above_valence_band_eV": 2.77, "below_conduction_band_eV": 2.59}, {"charges": "+2/+1", "above_valence_band_eV": 3.28, "below_conduction_band_eV": 2.08}, {"charges": "+1/0", "above_valence_band_eV": 3.47, "below_conduction_band_eV": 1.89}, {"charges": "0/-1", "above_valence_band_eV": 4.07, "below_conduction_band_eV": 1.29}], "formation_energy_with_fermi_level_at_valence_band_top_eV": {"+3": null, "+2": null, "+1": null, "0": 8.01, "-1": 12.07}, "formation_energy_with_fermi_level_in_mid_gap_eV": null, "growth_for_these_energies": {"favours_the_defect": "most", "chemical_potentials_from_elements_at_0_K_eV": {"S": -4.49, "F": -1.49}, "in_equilibrium_with": ["solid Ba₂PbF₈ (structure by analogy)", "solid Pb₃F₈ (structure by analogy)", "solid SF₆ from the Materials Project"]}, "unpaired_electrons": {"+3": null, "+2": 1, "+1": null, "0": 1, "-1": 0}, "capture_of_a_carrier": {"charge_before": -1, "captures": "hole", "zero_phonon_line_eV": 4.07, "relaxation_energy_eV": 1.61, "mean_phonon_energy_meV": 29, "huang_rhys_factor": 56.1, "classical_barrier_to_nonradiative_capture_eV": 0.94, "emission_peak_if_radiative_eV": 2.46, "emission_width_at_300_K_eV": 0.71}}, "structure": {"cell": {"a": 7.449, "c": 7.517}, "sites": [["Ba", "3a", 0, 0, 0], ["Pb", "3b", 0, 0, 0.5], ["F", "18f", 0.059, 0.2379, 0.6768]], "relaxed_in": "r²SCAN", "starting_structure": "a calculated one from the Materials Cloud three-dimensional crystals database, as copied in the data set Massive Atomic Diversity"}, "ground_state": {"method": "r²SCAN", "program": "our DFT code", "energy_above_hull_meV_per_atom": 0, "magnetic_order": "none"}, "notes_on_the_results": {"notes": ["Aligned by the mean electrostatic potential, HSE06's valence-band top lies 0.98 eV below r²SCAN's, and its conduction-band bottom 0.37 eV above r²SCAN's, whose gap is 4.01 eV with the supercell's settings. These values leave out spin–orbit coupling, which widens the ground state's gap by 0.02 eV. Unless it is said below, a deep level stays put while those edges move, so its depth changes by that edge's shift.", "The formation energies and levels are from single points in our DFT code with r²SCAN, at the same k-point, on the structures that VASP relaxed: the perfect cell's and the defect's at charges of +3, +2, +1, 0 and −1. The elements' energies are our DFT code's too, as the chemical potentials are. The structures, the spins, the orbitals that decide which states count and the relaxation that follows a capture are VASP's. So are r²SCAN's own gap and band edges above, and the energy by which the perfect crystal traps a carrier, which therefore compares only roughly with the energies here.", "At a charge of −1, it has 2 Pb at 2.42 to 2.66 Å, 4 F at 2.78 to 2.94 Å and 2 Ba at 3.06 Å, where F had 1 Pb at 2.08 Å, 2 Ba at 2.80 to 2.91 Å and 3 F at 2.80 to 2.98 Å, and lies 0.6 Å off the site. At a charge of 0, with one unpaired electron and 79% of the atoms' spin on one S, it has 1 Pb at 2.38 Å, 4 F at 2.68 to 2.86 Å and 2 Ba at 3.05 to 3.11 Å, where F had 1 Pb at 2.08 Å, 2 Ba at 2.80 to 2.91 Å and 4 F at 2.80 to 2.98 Å. At a charge of +1, it has 1 F at 1.79 Å and 1 Ba at 2.95 Å, where F had 1 Pb at 2.08 Å and 2 Ba at 2.80 to 2.91 Å (of which 1 Ba is now 3.26 Å away and 1 Pb is now 2.51 Å away), and lies 0.7 Å off the site, and 2 F atoms have moved 0.6 to 0.8 Å towards the defect's site. At a charge of +2, with one unpaired electron and 75% of the atoms' spin on one Pb, one S and two F, it has 3 F at 1.61 to 1.91 Å, where F had 1 Pb at 2.08 Å and 2 Ba at 2.80 to 2.91 Å (of which 2 Ba are now 3.23 to 4.04 Å away and 1 Pb is now 2.88 Å away), and lies 1.5 Å off the site, and 2 Pb atoms have moved 0.9 to 1.0 Å off their sites. At a charge of +3, it has 3 F at 1.60 to 1.74 Å, where F had 1 Pb at 2.08 Å and 2 Ba at 2.80 to 2.91 Å (of which 2 Ba are now 3.20 to 3.99 Å away and 1 Pb is now 2.69 Å away), and lies 1.3 Å off the site, and 2 Pb atoms have moved 0.9 to 1.2 Å off their sites.", "At a charge of −1 the defect can capture a hole from the valence-band top, which frees 4.07 eV. The atoms then move, by 9.1 amu^½ Å in mass-weighted distance, and give 1.61 eV to phonons, so the emission peaks at 2.46 eV. Of that relaxation, 0.53 eV is the correction for the cell's size, mostly for the ions' polarisation beyond it. The motion and its forces are only those within the cell. By the forces that set off that motion, the phonons' mean energy is 29 meV, and so the Huang–Rhys factor is 56. That makes the band 0.51 eV wide at half its height in the cold, and 0.71 eV at 300 K. The two states' parabolas cross 0.94 eV up, which is the classical barrier to capture without light. Any error in HSE06's gap passes into these energies. Stiff modes rule the phonons' mean energy, so the Huang–Rhys factor is a lower bound. The hole is taken from its band's edge, though by this method it first traps itself in this crystal, by 1.52 eV, which would lower the zero-phonon line by as much. In our tests in GaN, this method's emission peaks were 0.15 to 0.9 eV too low.", "At a charge of +3 at least one starting structure didn't settle, or rearranged the whole cell, and is left out.", "F₂ is taken as no richer than at 1000 K and 1 bar, and all else is at 0 K. With the Fermi level near enough to the valence-band top its energy may be below zero, and if so it would form until it had pushed the Fermi level back.", "The size correction reaches 2.1 eV, so the energy at a charge of +3 is less sure. By this method, the last electron at a charge of −1 is bound hardly more deeply, if at all, than one that traps itself in the perfect crystal, which gains 1.15 eV with its self-interaction avoided. So it may belong or pass to the host, and that charge may not be stable. The charge +1 came out stable by no more than this method's error, so it may not be stable at all. No charge more positive than +3 was calculated, though it may reach one, so a level may be missing, and the formation energy too high. Only the nearest neighbours are listed, so longer bonds may be left out. In such a compound of Pb, HSE06's gap may be too wide as well as too narrow, and the levels' depths err with it. The edges' error also passes into the formation energies of charged states, and of those with a shallow or localised carrier.", "At one or more charges, the potentials at the distant atoms, on which the correction for the supercell's size is aligned, disagree among themselves. So that correction is unusually uncertain there, and the values that it's likeliest to spoil aren't given.", "With two or more holes, this defect may have a lower structure than the search found, since the atoms around it can then bond or move in more ways than were tried. So the values that this is likeliest to change aren't given, and the others are for the structures that were found."]}, "run_times": {"this_property": ["Our DFT code, r²SCAN single point (8 atoms, 81 k-points): 6 s on 4 vCPUs (AMD EPYC).", "Our DFT code, HSE06 single point with band energies (8 atoms, 54 k-points, bands at 2 k-points): 19 s on 16 vCPUs (AMD EPYC).", "Our DFT code, r²SCAN single point with band energies (8 atoms, 160 k-points, bands at 4 k-points): 8 s on 4 vCPUs (AMD EPYC).", "Our DFT code, r²SCAN DFPT Γ-point phonons, permittivity and Born charges with their ground state (8 atoms, 81 k-points, further k-points of its own for the field's response): 16 s on 16 vCPUs (AMD EPYC).", "pydefect, finite-size charge corrections, 17 runs: 2 to 3 s each on 4 vCPUs (Intel Xeon), summing to 35 s.", "Our DFT code, r²SCAN single point, 6 runs (64 atoms, 1 k-point): from 20 s (charged cell) to 50 s on 4 vCPUs (Intel Xeon), summing to 3.2 min.", "Its runs, timed or not, include those on the perfect crystal, and any on an element, but not those behind its hull of competing phases."]}}